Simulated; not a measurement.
{"subject": "Diffusion of one Ag adatom on V(110)", "series": ["Adatoms on V(110), in which the adatom changes", "Ag adatoms on metals' bcc (110) faces, in which the substrate's metal changes"], "substrate": "The cell has V₆₄ and one adatom, in 10.25 × 10.25 Å at 109°, and is 21.7 Å high. It was cut from the bcc crystal (a = 2.959 Å in PBEsol), with close-packed rows along x, and its lowest 32 atoms are held. The clean slab was relaxed in each semilocal method, also from one random shake, which found nothing lower by over 0.02 eV. No other reconstruction was tried, whatever the real face does.", "method": {"PBEsol": "Plane-wave PAW in the DFT code, with a cutoff of 420 eV (the middle of a smooth one), 3 × 3 k-points centred on Γ, Gaussian smearing of 0.15 eV extrapolated to zero, and a dipole correction. Sites and saddles were run without spin, unless a test of each found a lower magnetic state. Each site and saddle is converged to 0.03 eV/Å on DFT's own forces, and each saddle's DFT curvature along its path is negative or nearly zero, unless a doubt says otherwise. Forces had an SCF tolerance of 1e-6 eV an atom, which is looser than the default. Each energy had the default, and the program's search for lower electronic states. In a magnetic slab that search keeps the order of the slab's moments.", "r²SCAN+rVV10": "Converged in the same way at its own lattice constant (+0.6%), with a cutoff of 450 eV. Its points began at PBEsol's, and it had no search of its own for other sites or paths.", "RPBE": "Converged in the same way at its own lattice constant (+2.1%), with a cutoff of 420 eV. Its points began at PBEsol's, and it had no search of its own for other sites or paths.", "search": "The learned potential PET-OMat-S v1.0.0 and then PET-MAD-S v1.6.0, corrected to this case's 12 PBEsol points, proposed the structures. From 6 unlike places it found 1 site and traced 2 paths between sites, and 2 exchanges with one surface atom, of which DFT followed the lowest if it came within about 0.6 eV of the hops. Every energy here is DFT's, but which sites a saddle joins, and the stability of each point in other directions, rest on that corrected potential. An exchange that DFT didn't follow can still end far below the adatom's lowest site.", "left_out": "The energies have no zero-point or thermal part, and no spin–orbit coupling. The cell is neutral, and the surface has no defects but those named."}, "known_errors": ["Against 87 measured barriers on flat faces, mostly of metals, r²SCAN+rVV10's median error is 26% (0.08 eV), more often too high than too low, which misses our mark of 20%. Between cases that share an adatom or a substrate and differ by over 0.1 eV, it has the right order in 169 of 186 pairs, with a mean error of 47% of the mean difference. The measurements have errors too, and those of different laboratories sometimes differ severalfold. On the 67 that all three have, the median errors are 25% in r²SCAN+rVV10, 26% in PBEsol and 19% in RPBE.", "Against 26 measured adsorption energies of metal atoms, nearly all on metals, r²SCAN+rVV10's median error is 26% (0.53 eV; always guessing the measured median gives 15%), and it binds too strongly in 21. That misses our mark of 10%.", "A harder search from other starts, begun on another potential, was made for 24 random cases of this sort. It changed none of 31 barriers by over 0.03 eV, and 2 more had a value in only one of the searches. Rearranged structures are only met by chance, and it met one over 0.1 eV below the usual search's lowest in 1 of those cases. In one its lowest site was 1.6 eV (20%) higher.", "In 15 random cases on flat metals, two more layers with a finer k-mesh and more vacuum changed barriers by a mean of 0.01 eV (2% of their mean size) and at most 0.03 eV, and adsorption energies by a mean of 0.04 eV (1% or less of their mean size) and at most 0.14 eV. In 1 case the larger cell gave no barrier. In one more the two cells' lowest sites were unlike structures, 2.8 eV apart.", "In 11 random cases on flat metals, a wider cell changed barriers by a mean of 0.01 eV (3% of their mean size) and at most 0.07 eV, and adsorption energies by a mean of 0.04 eV (1% of their mean size) and at most 0.11 eV. In one more the two cells' lowest sites were unlike structures, 1.1 eV apart."], "meanings": "An adsorption energy is from the clean slab and the free atom, and is negative where the atom binds. A barrier for hopping is the highest saddle on the lowest route that was found from the adatom's lowest site to a copy of it, less that site's energy. A structure counts as rearranged, and not as a site, if an atom of the slab has left its place, or if the adatom lies over 2 Å below where it would touch the slab from above (by covalent radii).", "doubts": ["Some of these results are doubtful; see the notes after them."], "energies_eV": {"barrier for hopping, in the easiest direction": {"PBEsol": 0.189, "r²SCAN+rVV10": 0.179, "RPBE": 0.16}, "adsorption energy": {"PBEsol": -3.255, "r²SCAN+rVV10": -3.258, "RPBE": -2.504}}, "agreement_between_methods": ["The barrier for hopping spans 0.029 eV among these 3 methods, or 16% of their mean size.", "The adsorption energy spans 0.754 eV among these 3 methods, or 25% of their mean size.", "They agree on the sign of each energy that more than one of them gives."], "rates_per_second": {"about": "At 25, 100, 250 and 400 °C, for crossing one copy of that saddle from the site that its barrier counts from, by transition-state theory with no tunnelling or recrossing. Every method takes PBEsol's prefactors, which treat the adatom alone, on a held slab, as a quantum harmonic oscillator. The prefactors haven't been checked against measurements, and an error of 0.1 eV in a barrier changes a rate 49-fold at 25 °C and 5.6-fold at 400 °C.", "hopping, in the easiest direction": {"prefactor": "1.2e12, 1.2e12, 1.2e12, 1.2e12 (from vibrations of 1.1, 2.2 and 4.0 THz at the site, and 2.0 and 4.0 THz across the saddle)", "note": "The barrier is under 3 kT from 400 °C in RPBE. The motion is then no longer by separate hops, and the rate is only a scale.", "PBEsol": "7.7e8, 3.4e9, 1.8e10, 4.6e10", "r²SCAN+rVV10": "1.1e9, 4.6e9, 2.3e10, 5.5e10", "RPBE": "2.4e9, 8.3e9, 3.5e10, 7.6e10", "fastest_over_slowest": "3.1, 2.5, 1.9, 1.6"}}, "routes_in_PBEsol": {"barrier for hopping, in the easiest direction": "Routes of this height span the whole plane. On the corrected potential one of them has 1 move, of 2.6 Å, and advances by (0.8, -2.4) Å."}, "sites_and_saddles_in_PBEsol": {"lowest site": {"place": "a long bridge (the lattice's own site)", "nearest_neighbours_A": "2 V at 2.61, 1 V at 2.90, 1 V at 2.91", "height_over_the_clean_slab's_outermost_atom_A": 2.11, "most_displaced_atom_of_the_slab": "V, by 0.07 Å", "adatom's_Bader_charge_e": -0.42, "adatom's_Hirshfeld_moment_muB": 0.0, "change_in_the_work_function_eV": -0.36, "atoms_around_the_adatom_A": "Ag 0.00 0.00 0.00; V 0.89 1.26 -2.10; V -0.89 -1.26 -2.10; V -1.67 1.18 -2.06; V 1.67 -1.18 -2.06; V 0.00 0.00 -4.08; V 0.01 3.59 -2.10; V -3.39 -1.21 -2.10; V -0.01 -3.60 -2.10; V 3.39 1.21 -2.10"}, "saddle of the hop": {"energy_over_the_lowest_site_eV": 0.189, "place": "a short bridge", "nearest_neighbours_A": "2 V at 2.58", "height_over_the_clean_slab's_outermost_atom_A": 2.15, "most_displaced_atom_of_the_slab": "V, by 0.10 Å", "adatom's_Bader_charge_e": -0.39, "adatom's_Hirshfeld_moment_muB": 0.0, "change_in_the_work_function_eV": -0.35, "adatom's_rough_share_of_the_motion_along_the_path": 0.95, "atoms_around_the_adatom_A": "Ag 0.00 0.00 0.00; V -0.48 1.28 -2.19; V 0.47 -1.28 -2.19; V 2.07 1.19 -2.06; V -2.08 -1.20 -2.06; V 2.96 -1.20 -2.12; V -2.97 1.20 -2.12"}}, "clean_surface": {"work_function_eV": {"PBEsol": 4.88, "r²SCAN+rVV10": 4.93, "RPBE": 4.61}, "top_layer's_d_band_centre_from_the_Fermi_level_eV": {"PBEsol": {"V": 0.76}}, "largest_Hirshfeld_moment_of_an_atom_muB": {"PBEsol": 0.0, "r²SCAN+rVV10": 1.69, "RPBE": 0.61}}, "free_atom": {"moment_muB": {"PBEsol": 1.0, "r²SCAN+rVV10": 1.0, "RPBE": 1.0}}, "notes_on_the_results": {"doubts": ["The clean slab is magnetic in r²SCAN+rVV10 (up to 1.69 μB on an atom) and RPBE (up to 0.61 μB on an atom), but not in PBEsol. That magnetism may be an error of the functional, which its values then carry."]}, "run_times": ["r²SCAN+rVV10 relaxation of a bulk metal in the DFT code (1 atoms): 10 s on 8 vCPUs (AMD EPYC).", "r²SCAN+rVV10 relaxation of a clean slab (64 atoms): 3,314 s on 16 vCPUs (AMD EPYC).", "PBEsol relaxation of a bulk metal in the DFT code (1 atoms): 11 s on 8 vCPUs (AMD EPYC).", "PBEsol relaxation of a clean slab, 2 runs (64 atoms): 143 to 254 s each on 16 vCPUs (AMD EPYC).", "search for sites and paths on the learned potential PET-OMat-S v1.0.0 (65 atoms): 137 s on 8 vCPUs (Intel Xeon).", "PBEsol single points that steer the search in the DFT code, 2 runs (65 atoms): 20 to 23 s each on one H100.", "search for sites and paths on the learned potential PET-MAD-S v1.6.0, corrected to the DFT points so far, 2 runs (65 atoms): 178 to 456 s each on 8 vCPUs (AMD EPYC, Intel Xeon).", "PBEsol points that settle a minimum, and its search for lower states, in the DFT code (65 atoms): 39 s on one H100.", "PBEsol points that settle a saddle, and its search for lower states, in the DFT code (65 atoms): 46 s on one H100.", "PBEsol single point of a clean slab, with the search for lower states, in the DFT code (64 atoms): 211 s on 16 vCPUs (AMD EPYC).", "PBEsol states of a free atom in the DFT code (1 atoms): 9 s on 8 vCPUs (AMD EPYC).", "PBEsol single points for the adatom's vibrations in the DFT code, 2 runs (65 atoms): 18 to 20 s each on one H100.", "r²SCAN+rVV10 single point of a clean slab, with the search for lower states, in the DFT code (64 atoms): 367 s on 16 vCPUs (AMD EPYC).", "r²SCAN+rVV10 states of a free atom in the DFT code (1 atoms): 28 s on 8 vCPUs (AMD EPYC).", "r²SCAN+rVV10 points that settle a minimum, and its search for lower states, in the DFT code (65 atoms): 49 s on one H100.", "r²SCAN+rVV10 points that settle a saddle, and its search for lower states, in the DFT code (65 atoms): 58 s on one H100.", "RPBE relaxation of a bulk metal in the DFT code (1 atoms): 10 s on 8 vCPUs (AMD EPYC).", "RPBE relaxation of a clean slab, 2 runs (64 atoms): 353 to 383 s each on 16 vCPUs (AMD EPYC).", "RPBE single point of a clean slab, with the search for lower states, in the DFT code (64 atoms): 347 s on 16 vCPUs (AMD EPYC).", "RPBE states of a free atom in the DFT code (1 atoms): 10 s on 8 vCPUs (AMD EPYC).", "RPBE points that settle a minimum, and its search for lower states, in the DFT code (65 atoms): 34 s on one H100.", "RPBE points that settle a saddle, and its search for lower states, in the DFT code (65 atoms): 43 s on one H100."]}